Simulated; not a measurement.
{"material": "amorphous Si₇₁Zr₂₃P₆ oxide", "nominal_atomic_percent": {"O": 67.0, "P": 1.98, "Si": 23.43, "Zr": 7.59}, "how_its_cells_were_made": "The learned potential PET-MAD-S 1.6 cooled 6 melts of about 100 atoms (starting temperature 3800 to 4500 K) at 85 to 98 K/ps, with its pressure corrected to DFT's, to 45% of their starting temperature, and then to 300 K in a few ps. VASP, in r²SCAN+rVV10 without spin, then relaxed each glass's atoms and volume at 0 K. Springs kept the hot anions from pairing. So fast a quench leaves more disorder than a real glass has, and the composition may really crystallise or unmix.", "cell": "Number 1 of 6. One cell's values scatter about the glass's.", "atoms_in_the_cell": {"O": 69, "P": 2, "Si": 24, "Zr": 8}, "structure": {"method": "A learned potential's quench, last relaxed in r²SCAN+rVV10 by our DFT code.", "cubic_cell_side_angstrom": 11.262, "positions_angstrom": {"O": [[1.18, 6.13, 8.23], [7.24, 7.98, 9.43], [0.04, 3.65, 8.38], [5.62, 1.63, 8.42], [11.2, 9.01, 8.3], [0.88, 7.9, 6.28], [3.74, 3.84, 4.69], [4.36, 5.99, 0.25], [7.7, 0.32, 9.33], [2.32, 3.44, 6.88], [4.82, 10.54, 2.42], [7.25, 10.65, 3.2], [1.0, 11.03, 0.45], [0.85, 8.86, 10.63], [5.32, 10.91, 5.15], [0.65, 0.86, 4.27], [3.44, 5.45, 9.24], [2.28, 10.1, 2.62], [0.02, 9.07, 3.49], [5.23, 6.3, 5.19], [10.3, 7.31, 10.46], [8.65, 6.75, 2.69], [3.98, 5.7, 2.87], [1.91, 1.98, 8.99], [7.85, 2.91, 4.52], [4.57, 4.8, 7.07], [6.63, 6.82, 7.33], [7.87, 1.75, 2.22], [8.07, 11.08, 0.58], [11.05, 5.39, 6.37], [3.98, 8.04, 2.08], [1.06, 10.48, 6.32], [1.58, 6.41, 10.78], [3.68, 8.9, 6.06], [8.81, 5.35, 4.85], [6.06, 5.18, 9.59], [6.92, 4.46, 6.38], [1.68, 3.47, 0.3], [9.76, 3.54, 2.86], [3.0, 1.37, 11.23], [9.57, 9.85, 10.16], [5.52, 8.68, 4.08], [1.99, 7.49, 3.67], [10.99, 6.53, 3.71], [3.34, 9.68, 0.25], [7.33, 4.38, 2.37], [0.39, 1.68, 6.77], [9.29, 7.94, 5.03], [2.23, 10.67, 9.38], [8.08, 5.84, 0.3], [0.53, 7.54, 1.59], [9.75, 11.08, 2.52], [10.85, 5.24, 0.77], [1.69, 4.4, 3.17], [6.0, 9.4, 7.33], [9.28, 5.43, 8.46], [10.11, 1.11, 10.42], [0.31, 1.81, 1.61], [8.57, 8.81, 7.38], [2.81, 8.0, 8.86], [9.33, 3.5, 6.65], [3.72, 3.18, 2.01], [7.12, 2.53, 10.36], [4.28, 3.48, 10.68], [3.84, 10.89, 7.51], [9.97, 11.02, 5.81], [2.46, 5.87, 5.88], [5.43, 0.53, 10.48], [6.22, 6.72, 1.93]], "P": [[6.54, 1.36, 9.69], [0.6, 7.71, 3.14]], "Si": [[0.17, 0.47, 5.75], [5.86, 5.64, 6.52], [0.15, 6.63, 0.24], [7.11, 8.33, 7.84], [5.79, 10.23, 3.7], [8.23, 0.18, 2.15], [8.2, 3.13, 2.95], [3.21, 2.89, 0.49], [7.6, 5.88, 1.82], [3.31, 4.46, 6.13], [10.22, 4.53, 7.53], [1.92, 10.02, 10.83], [8.89, 0.02, 10.46], [3.28, 4.23, 3.19], [3.6, 9.66, 1.85], [8.24, 4.03, 5.6], [4.66, 6.6, 1.67], [1.06, 6.34, 6.64], [4.62, 5.01, 10.22], [9.37, 6.65, 4.12], [4.82, 10.07, 6.46], [10.71, 8.78, 9.82], [1.18, 2.69, 7.73], [2.28, 6.55, 9.33]], "Zr": [[3.86, 0.93, 9.25], [3.94, 7.55, 4.46], [2.13, 9.39, 7.58], [0.74, 1.6, 10.89], [7.81, 6.09, 9.66], [10.22, 9.11, 6.34], [0.44, 11.1, 2.6], [0.22, 3.82, 2.01]]}}, "density": {"method": "The volume that VASP's r²SCAN+rVV10 gave after the learned potential's quench.", "known_error": "It was 4% from the measured density (root mean square) in 45 oxide glasses and dense films.", "g_per_cm3": 2.99}, "thermal_conductivity": {"method": "Calculated by the harmonic theory of Allen and Feldman, in r²SCAN+rVV10 without spin, by our plane-wave PAW DFT code. That relaxed the cell's atoms again at its volume, to 0.003 eV/Å, and found its force constants by perturbation theory, at 500 eV and Γ. They were interpolated to 4×4×4 wavevectors, with the long-ranged forces of the Born charges. A mode's diffusivity sums its couplings to the others by the heat flux, and we gave that sum's delta function a Gaussian's standard deviation of 1.4 meV, which is four spacings of the lower half of the modes. The modes have Bose–Einstein statistics, and the structure is frozen at every temperature. Anharmonicity, the long free paths of sound waves, any electrons' heat and a film's interfaces are left out.", "known_error": "It usually reads low, and it failed its check on films. For about 55 bulk oxide glasses at room temperature, it gave a median 0.8 of the measured value, and 0.65 to 1.1 for eight in ten. About a quarter of those were measured as diffusivities, which we multiplied by our own heat capacities. For 19 oxide and nitride films the median was 0.8 too, but that range was 0.5 to 1.6, and it predicted the changes between one laboratory's films no better than assuming none. In–Zn and In–Ga–Zn oxides read 0.45 to 0.75, and no oxide of Hf or Zr could be checked. Other temperatures are nearly unchecked, and the cold values can be much lower still, as Si₃N₄'s was at 100 K.", "at_300_k_w_per_m_k": 0.769, "along_x_y_and_z_at_300_k_w_per_m_k": [0.869, 0.656, 0.782], "by_temperature_w_per_m_k": {"100 K": 0.411, "150 K": 0.552, "200 K": 0.648, "250 K": 0.717, "300 K": 0.769, "400 K": 0.843, "500 K": 0.89, "600 K": 0.922}}, "dielectric_response": {"method": "Perturbation theory in r²SCAN+rVV10 by our DFT code, on a shifted 2×2×2 mesh, with the ions' part from the harmonic modes at Γ. One soft mode can dominate that part in a cell.", "known_error": "These weren't themselves checked against measurements. In 356 oxide cells both constants were a median 2% above those of a method in VASP, whose static constant erred by about 25% against measured oxides. That one was 1.6 to 1.8 times too high for five of nine films with much La or Zr, and only 0.4 to 0.6 of the four highest measured constants, those of Nb₂O₅, SrTa₂O₆, LaLuO₃ and a bismuth borate.", "electronic_dielectric_constant": 2.66, "static_dielectric_constant": 6.51, "mean_born_charges_e": {"O": -1.8, "P": 3.51, "Si": 3.41, "Zr": 4.44}}, "run_times": ["r²SCAN+rVV10 relaxation, perturbation theory with a field and Allen–Feldman sums in our DFT code (103 atoms): 456 s on 16 vCPUs (AMD EPYC)."]}